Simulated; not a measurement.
{"series": "Ions by the loss of Cl from SiFₙClI, in the gas", "what_changes": "the number of F ligands, n", "about": "These values are gathered from the members' own records, and the series may have further members that aren't given here. A pair of members is compared in the methods that have both. The methods disagree on it if two put it in opposite orders, each by more than any stated margin, and it's otherwise too close to tell if one is within that margin. Signs are counted likewise. A percentage is null where the mean size is within the margin. Agreement between methods doesn't show that they're right.", "quantities": [{"quantity": "the threshold at 0 K of dissociative attachment, with the electron on what is lost, in eV", "methods_and_checks": ["A threshold is the least energy that an electron has to bring for the parts at rest, with no barrier or resonance calculated, and a negative one means that the step gives out energy. Single points in PySCF, in a triple-zeta basis with diffuse functions (quadruple zeta for CCSD(T)), on ωB97X-D3(BJ) structures, with a shared spin–orbit shift and, unless the value is vertical, zero-point energy. A member may never have been made. Each ion has the lowest form that any start reached. Other isomers weren't searched for, and may lie lower. Thresholds of attachment aren't checked against measurements."], "members": [{"member": "e⁻ + SiClI → SiI + Cl⁻", "ωB97M-V": 0.81, "PBE0-D3(BJ)": 0.74, "r²SCAN-D4": 0.71, "B2GP-PLYP-D3(BJ)": 0.73, "CCSD(T)": 0.71}, {"member": "e⁻ + SiFClI → SiFI + Cl⁻", "ωB97M-V": -0.86, "PBE0-D3(BJ)": -0.52, "r²SCAN-D4": -0.43, "B2GP-PLYP-D3(BJ)": -0.66, "CCSD(T)": -0.73}, {"member": "e⁻ + SiF2ClI → SiF2I + Cl⁻", "ωB97M-V": 1.25, "PBE0-D3(BJ)": 1.14, "r²SCAN-D4": 1.09, "B2GP-PLYP-D3(BJ)": 1.18, "CCSD(T)": 1.26}], "agreement": {"margin": 0.05, "all methods": {"on_each_member's_sign": {"agree": 3, "disagree": 0}, "on_each_pair's_order": {"agree": 3, "disagree": 0}}, "PBE0-D3(BJ) against ωB97M-V": {"on_each_member's_sign": {"agree": 3, "disagree": 0}, "on_each_pair's_order": {"agree": 3, "disagree": 0}, "mean_difference": 0.0533, "mean_absolute_difference_as_percent_of_the_mean_size": 17.8, "mean_absolute_difference_in_changes_between_members_as_percent_of_their_mean_size": 21.3}, "r²SCAN-D4 against ωB97M-V": {"on_each_member's_sign": {"agree": 3, "disagree": 0}, "on_each_pair's_order": {"agree": 3, "disagree": 0}, "mean_difference": 0.0567, "mean_absolute_difference_as_percent_of_the_mean_size": 23.6, "mean_absolute_difference_in_changes_between_members_as_percent_of_their_mean_size": 28.0}, "B2GP-PLYP-D3(BJ) against ωB97M-V": {"on_each_member's_sign": {"agree": 3, "disagree": 0}, "on_each_pair's_order": {"agree": 3, "disagree": 0}, "mean_difference": 0.0167, "mean_absolute_difference_as_percent_of_the_mean_size": 12.0, "mean_absolute_difference_in_changes_between_members_as_percent_of_their_mean_size": 13.3}, "CCSD(T) against ωB97M-V": {"on_each_member's_sign": {"agree": 3, "disagree": 0}, "on_each_pair's_order": {"agree": 3, "disagree": 0}, "mean_difference": 0.0133, "mean_absolute_difference_as_percent_of_the_mean_size": 8.2, "mean_absolute_difference_in_changes_between_members_as_percent_of_their_mean_size": 10.9}}}, {"quantity": "the threshold at 0 K of dissociative ionisation, in eV", "methods_and_checks": ["A threshold is the least energy that an electron has to bring for the parts at rest, with no barrier or resonance calculated, and a negative one means that the step gives out energy. Single points in PySCF, in a triple-zeta basis with diffuse functions (quadruple zeta for CCSD(T)), on ωB97X-D3(BJ) structures, with a shared spin–orbit shift and, unless the value is vertical, zero-point energy. A member may never have been made. Each ion has the lowest form that any start reached. Other isomers weren't searched for, and may lie lower. The check that follows covers only the members that are marked as within it. On 16 measured thresholds of dissociative ionisation (of halomethanes, three hydrides and three carbonyls), ωB97M-V is off by a mean of 0.25 eV (2.1%), which passes the limit of 3% that was set beforehand, as do its trends."], "members": [{"member": "e⁻ + SiClI → SiI⁺ + Cl + 2 e⁻", "ωB97M-V": 11.48, "PBE0-D3(BJ)": 11.59, "r²SCAN-D4": 11.63, "B2GP-PLYP-D3(BJ)": 11.39, "CCSD(T)": 11.42}, {"member": "e⁻ + SiFClI → SiFI⁺ + Cl + 2 e⁻", "ωB97M-V": 12.2, "PBE0-D3(BJ)": 12.32, "r²SCAN-D4": 12.35, "B2GP-PLYP-D3(BJ)": 12.18, "CCSD(T)": 12.22}, {"member": "e⁻ + SiF2ClI → SiF2I⁺ + Cl + 2 e⁻", "ωB97M-V": 12.89, "PBE0-D3(BJ)": 12.89, "r²SCAN-D4": 12.92, "B2GP-PLYP-D3(BJ)": 12.78, "CCSD(T)": 12.86}], "agreement": {"margin": 0.05, "all methods": {"on_each_member's_sign": {"agree": 3, "disagree": 0}, "on_each_pair's_order": {"agree": 3, "disagree": 0}}, "PBE0-D3(BJ) against ωB97M-V": {"on_each_member's_sign": {"agree": 3, "disagree": 0}, "on_each_pair's_order": {"agree": 3, "disagree": 0}, "mean_difference": 0.0767, "mean_absolute_difference_as_percent_of_the_mean_size": 0.6, "mean_absolute_difference_in_changes_between_members_as_percent_of_their_mean_size": 8.5}, "r²SCAN-D4 against ωB97M-V": {"on_each_member's_sign": {"agree": 3, "disagree": 0}, "on_each_pair's_order": {"agree": 3, "disagree": 0}, "mean_difference": 0.11, "mean_absolute_difference_as_percent_of_the_mean_size": 0.9, "mean_absolute_difference_in_changes_between_members_as_percent_of_their_mean_size": 8.5}, "B2GP-PLYP-D3(BJ) against ωB97M-V": {"on_each_member's_sign": {"agree": 3, "disagree": 0}, "on_each_pair's_order": {"agree": 3, "disagree": 0}, "mean_difference": -0.0733, "mean_absolute_difference_as_percent_of_the_mean_size": 0.6, "mean_absolute_difference_in_changes_between_members_as_percent_of_their_mean_size": 6.4}, "CCSD(T) against ωB97M-V": {"on_each_member's_sign": {"agree": 3, "disagree": 0}, "on_each_pair's_order": {"agree": 3, "disagree": 0}, "mean_difference": -0.0233, "mean_absolute_difference_as_percent_of_the_mean_size": 0.3, "mean_absolute_difference_in_changes_between_members_as_percent_of_their_mean_size": 5.7}}}, {"quantity": "the threshold at 0 K of dissociative attachment, with the electron on what remains, in eV", "methods_and_checks": ["A threshold is the least energy that an electron has to bring for the parts at rest, with no barrier or resonance calculated, and a negative one means that the step gives out energy. Single points in PySCF, in a triple-zeta basis with diffuse functions (quadruple zeta for CCSD(T)), on ωB97X-D3(BJ) structures, with a shared spin–orbit shift and, unless the value is vertical, zero-point energy. A member may never have been made. Each ion has the lowest form that any start reached. Other isomers weren't searched for, and may lie lower. Thresholds of attachment aren't checked against measurements."], "members": [{"member": "e⁻ + SiClI → SiI⁻ + Cl", "ωB97M-V": 2.98, "PBE0-D3(BJ)": 2.69, "r²SCAN-D4": 2.65, "B2GP-PLYP-D3(BJ)": 2.8, "CCSD(T)": 2.72}, {"member": "e⁻ + SiFClI → SiFI⁻ + Cl", "ωB97M-V": 1.65, "PBE0-D3(BJ)": 1.72, "r²SCAN-D4": 1.82, "B2GP-PLYP-D3(BJ)": 1.71, "CCSD(T)": 1.64}, {"member": "e⁻ + SiF2ClI → SiF2I⁻ + Cl", "ωB97M-V": 1.83, "PBE0-D3(BJ)": 1.9, "r²SCAN-D4": 2.0, "B2GP-PLYP-D3(BJ)": 1.9, "CCSD(T)": 1.91}], "agreement": {"margin": 0.05, "all methods": {"on_each_member's_sign": {"agree": 3, "disagree": 0}, "on_each_pair's_order": {"agree": 3, "disagree": 0}}, "PBE0-D3(BJ) against ωB97M-V": {"on_each_member's_sign": {"agree": 3, "disagree": 0}, "on_each_pair's_order": {"agree": 3, "disagree": 0}, "mean_difference": -0.05, "mean_absolute_difference_as_percent_of_the_mean_size": 6.7, "mean_absolute_difference_in_changes_between_members_as_percent_of_their_mean_size": 27.1}, "r²SCAN-D4 against ωB97M-V": {"on_each_member's_sign": {"agree": 3, "disagree": 0}, "on_each_pair's_order": {"agree": 3, "disagree": 0}, "mean_difference": 0.00333, "mean_absolute_difference_as_percent_of_the_mean_size": 10.4, "mean_absolute_difference_in_changes_between_members_as_percent_of_their_mean_size": 37.6}, "B2GP-PLYP-D3(BJ) against ωB97M-V": {"on_each_member's_sign": {"agree": 3, "disagree": 0}, "on_each_pair's_order": {"agree": 3, "disagree": 0}, "mean_difference": -0.0167, "mean_absolute_difference_as_percent_of_the_mean_size": 4.8, "mean_absolute_difference_in_changes_between_members_as_percent_of_their_mean_size": 18.8}, "CCSD(T) against ωB97M-V": {"on_each_member's_sign": {"agree": 3, "disagree": 0}, "on_each_pair's_order": {"agree": 3, "disagree": 0}, "mean_difference": -0.0633, "mean_absolute_difference_as_percent_of_the_mean_size": 5.4, "mean_absolute_difference_in_changes_between_members_as_percent_of_their_mean_size": 25.6}}}]}